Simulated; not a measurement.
{"formula": "BaBr2·H2O", "space_group": "Pnma", "property": "relaxed structure and formation energy", "method": {"name": "r²SCAN", "program": "dft", "known_error": "On oxides and halides in our tests, it missed measured formation enthalpies by 0.07 eV per atom and volumes by 1% on average. Its competing phases and elements may have used any of our builds. Put on one zero, their energies agreed within 0.13 meV per atom in nine of ten, but about one magnetic run in fifty ended in another state."}, "notes": ["A learned potential took the relaxation's first steps, and DFT finished it. No distortion of lower symmetry was looked for, except any that an order of spins or orbitals brings, so the crystal may be unstable against one.", "The hull is built from a list of measured and predicted phases of these elements, in the same method. Most of those were relaxed by a learned potential and then loosely by DFT, which in a few left the potential's cell as it was.", "The formation energy leaves out zero-point energy, which matters with so much hydrogen.", "A label such as H1 counts that element's sites, in the structure's order.", "The formation energy is relative to bcc Ba, O₂ molecules, H₂ molecules and solid Br₂.", "Our list of phases has no other structure of this formula, so none was compared.", "The gap in r²SCAN is typically 20 to 30% too narrow, by our tests."], "structure": {"cell": {"a": 11.666, "b": 4.617, "c": 9.477}, "sites": [["Ba", "4c", 0.1905, 0.25, 0.1149], ["O", "4c", 0.168, 0.25, 0.6096], ["H", "4c", 0.1091, 0.25, 0.6822], ["H", "4c", 0.1242, 0.25, 0.5226], ["Br", "4c", 0.3848, 0.25, 0.85], ["Br", "4c", 0.3972, 0.25, 0.3808]], "relaxed_in": "r²SCAN", "before_relaxation": {"source": "a guess, made by putting other elements into another crystal's structure, and relaxing or resizing it with learned potentials", "space_group": "Pnma", "cell": {"a": 11.681, "b": 4.601, "c": 9.475}, "sites": [["Ba", "4c", 0.1897, 0.25, 0.1093], ["O", "4c", 0.1687, 0.25, 0.6015], ["H", "4c", 0.1078, 0.25, 0.6716], ["H", "4c", 0.1283, 0.25, 0.512], ["Br", "4c", 0.3852, 0.25, 0.8449], ["Br", "4c", 0.3988, 0.25, 0.3758]]}}, "values": {"formation_energy_eV_per_atom": -1.819, "energy_above_hull_meV_per_atom": 0, "cohesive_energy_eV_per_atom": 3.85, "band_gap_eV": 5.14, "gap_is_direct": true, "least_direct_gap_eV": 5.14, "density_g_per_cm3": 4.1, "volume_Å3_per_atom": 21.27, "magnetic_order": "none", "dimensions_of_bonding": 3, "is_polar": false, "nearest_neighbours_Å": {"O–H": 0.97, "H–Br": 2.63, "Ba–O": 2.84}, "neighbours": {"Ba": "2 O at 2.84 Å (109° apart) and 7 Br at 3.33 to 3.49 Å", "O": "2 H at 0.97 Å (103° apart) and 2 Ba at 2.84 Å (Ba–O–Ba 109°)", "H1": "1 O at 0.97 Å, facing 1 Br at 2.63 Å (O–H···Br 128°)", "H2": "1 O at 0.97 Å, facing 2 Br at 2.83 Å (O–H···Br 121°)", "Br1": "1 H at 2.63 Å (bonded to another atom) and 3 Ba (2 at 3.33 and 1 at 3.38 Å)", "Br2": "2 H at 2.98 Å (bonded to other atoms) and 4 Ba (2 at 3.36, 1 at 3.42 and 1 at 3.49 Å)"}, "lowest_mixture_of_other_formulas": [{"formula": "BaBr2·2H2O", "space_group": "C2/c", "share_of_atoms": 0.75, "formation_energy_eV_per_atom": -1.567, "structure_is_from": "the Materials Project"}, {"formula": "BaBr2", "space_group": "Pnma", "share_of_atoms": 0.25, "formation_energy_eV_per_atom": -2.547, "structure_is_from": "the Materials Project"}], "energy_above_that_mixture_meV_per_atom": -7}, "measured": ["Measured: density 4.18 g/cm³.", "Measured: formation enthalpy -254.9 kcal/mol for BaBr2(H2O) (298 K).", "Measured: formation enthalpy -255.3 kcal/mol for BaBr2(H2O), or -1.845 eV/atom (298 K)."], "notes_on_the_results": {"notes": ["Through its 2 O and 7 Br, Ba shares faces with 2 Ba, edges with 6 Ba, and corners with 2 Ba.", "No moments survive from a start with parallel spins.", "The band gap is direct, at Γ."]}, "run_times": {"relaxation_and_ground_state": ["The learned potential PET-MAD, first guess at the structure, which DFT may not use (24 atoms): 15 s on 4 vCPUs (AMD EPYC).", "r²SCAN single point, 2 runs (24 atoms): 31 s (20 k-points, spin-polarised) and 44 s (72 k-points) on 4 vCPUs (Intel Xeon).", "r²SCAN relaxation (24 atoms, 20 k-points, 7 steps): 7 s on 16 vCPUs (AMD EPYC).", "r²SCAN single point with band energies (24 atoms, 20 k-points, bands at 54 k-points): 10 s on 16 vCPUs (AMD EPYC).", "r²SCAN single point with band energies (24 atoms, 20 k-points, bands at 9 k-points): 27 s on 4 vCPUs (Intel Xeon).", "Together these used 12 vCPU-minutes."]}}